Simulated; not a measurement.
{"material": "amorphous Nb₀.₈Ta₀.₂O₂.₅ on GaN", "family": "amorphous insulators on GaN and silicon carbide", "design": {"channel": "GaN", "host": "Nb", "guest": "Ta", "share": 0.2, "nitrogen": 0}, "what": "one periodic stack of amorphous Nb₀.₈Ta₀.₂O₂.₅ and GaN(0001), with two interfaces", "formula": "Ga120Nb24Ta6H18N120O84", "method": "Quenched from the melt with the learned potential PET-MAD, and partly relaxed in r²SCAN with the channel's inner planes held. The barriers use this stack's line-up, HSE06 edges for the channel, and dielectric-dependent PBE0 edges for the vibrating glass. The channel is two mirrored halves, whose backs are capped with hydrogen and face each other across a gap.", "check_against_measurements": {"summary": "Barriers for holes were compared with 18 photoemission values from three groups, mostly of simple oxides on GaN. A change of insulator within one group's values was 0.63 eV off, against 1.03 eV for predicting no change, but among the metal oxides alone it was hardly better than predicting no change. Barriers for electrons failed the same check (1.6 eV off, no better than no change), and oxynitrides, the interface's own dipole and the other properties are unchecked.", "properties": {"barrier for holes": {"bar": "missed, with an error in a change of 0.63 eV, where 0.5 was allowed and predicting no change gives 1.03", "least_change_taken_as_resolved": "0.65 eV"}}, "failed": {"barrier for electrons": "an error in a change of 1.63 eV, against a bar of 0.50 and 1.60 for predicting no change"}}, "known_limit": "Against 12 measured cases on GaN and SiC, ten of this method's conduction edges were within about 0.8 eV, as often high as low. MgO's was about 3 eV too low, and that of an oxide of Al and Ti 1.5 eV too high. So a change in the barrier for electrons between insulators was no better than predicting none.", "caveats": ["By our own rule, a cell is partly crystallised if its cations' strongest Bragg peak is over half a perfect crystal's. Glassy ones have 0.15 to 0.4 of it, and some lie between.", "The hybrid's gaps of these glasses can miss those of real films by about 2 eV either way. Silica's is 9.9 eV against a measured 8.9 (Afanas'ev and Stesmans, 2000), and MgO's barriers on GaN are 2.3 eV for holes and 0.1 for electrons, against a measured 1.2 and 2.8 (Supardan and colleagues, 2019)."], "quench_ps": 13.8, "partly_crystallised": false, "strongest_bragg_peak_of_the_cations": 0.329, "barriers_ev": {"electrons": 1.327, "holes": 0.642}, "r2scan_gap_at_one_k_point_ev": 1.943, "largest_force_left_ev_angstrom": 0.055, "structure_from_learned_potential": {"lattice_angstrom": [[9.567, 5.524, 0.0], [-9.567, 5.524, 0.0], [0.0, 0.0, 53.05]], "sites_fractional": [["Ga", 0.9988, 0.4983, 0.5285], ["Ga", 0.1628, 0.8303, 0.5294], ["Ga", 0.0009, 0.0042, 0.5257], ["Ga", 0.1658, 0.3354, 0.5272], ["Ga", 0.3304, 0.6659, 0.5282], ["Ga", 0.3307, 0.163, 0.5271], ["Ga", 0.4996, 0.4989, 0.531], ["Ga", 0.6664, 0.8376, 0.5304], ["Ga", 0.4948, 0.9962, 0.5275], ["Ga", 0.6681, 0.3304, 0.5283], ["Ga", 0.8331, 0.6657, 0.5287], ["Ga", 0.8366, 0.167, 0.5287], ["N", 0.1637, 0.6653, 0.5163], ["N", 0.3281, 0.9959, 0.5159], ["N", 0.1702, 0.1716, 0.5153], ["N", 0.3368, 0.5014, 0.5172], ["N", 0.499, 0.8305, 0.5168], ["N", 0.5008, 0.3332, 0.518], ["N", 0.665, 0.6678, 0.5189], ["N", 0.8299, 0.9988, 0.5162], ["N", 0.6652, 0.1614, 0.5169], ["N", 0.8319, 0.4987, 0.5165], ["N", 0.9989, 0.8343, 0.517], ["N", 0.9988, 0.3335, 0.5157], ["Ga", 0.1662, 0.6665, 0.4798], ["Ga", 0.3322, 0.9988, 0.4795], ["Ga", 0.1676, 0.1679, 0.479], ["Ga", 0.3344, 0.5005, 0.4801], ["Ga", 0.5002, 0.8327, 0.48], ["Ga", 0.5005, 0.334, 0.4803], ["Ga", 0.6662, 0.6671, 0.4809], ["Ga", 0.8319, 0.9997, 0.4797], ["Ga", 0.6667, 0.1658, 0.48], ["Ga", 0.8335, 0.4998, 0.4798], ["Ga", 0.0003, 0.833, 0.4799], ["Ga", 0.9996, 0.3335, 0.4794], ["N", 0.0, 0.5, 0.4679], ["N", 0.1667, 0.8333, 0.4679], ["N", 0.0, 0.0, 0.4679], ["N", 0.1667, 0.3333, 0.4679], ["N", 0.3333, 0.6667, 0.4679], ["N", 0.3333, 0.1667, 0.4679], ["N", 0.5, 0.5, 0.4679], ["N", 0.6667, 0.8333, 0.4679], ["N", 0.5, 0.0, 0.4679], ["N", 0.6667, 0.3333, 0.4679], ["N", 0.8333, 0.6667, 0.4679], ["N", 0.8333, 0.1667, 0.4679], ["Ga", 0.0, 0.5, 0.431], ["Ga", 0.1667, 0.8333, 0.431], ["Ga", 0.0, 0.0, 0.431], ["Ga", 0.1667, 0.3333, 0.431], ["Ga", 0.3333, 0.6667, 0.431], ["Ga", 0.3333, 0.1667, 0.431], ["Ga", 0.5, 0.5, 0.431], ["Ga", 0.6667, 0.8333, 0.431], ["Ga", 0.5, 0.0, 0.431], ["Ga", 0.6667, 0.3333, 0.431], ["Ga", 0.8333, 0.6667, 0.431], ["Ga", 0.8333, 0.1667, 0.431], ["N", 0.1667, 0.6667, 0.4189], ["N", 0.3333, 1.0, 0.4189], ["N", 0.1667, 0.1667, 0.4189], ["N", 0.3333, 0.5, 0.4189], ["N", 0.5, 0.8333, 0.4189], ["N", 0.5, 0.3333, 0.4189], ["N", 0.6667, 0.6667, 0.4189], ["N", 0.8333, 1.0, 0.4189], ["N", 0.6667, 0.1667, 0.4189], ["N", 0.8333, 0.5, 0.4189], ["N", 0.0, 0.8333, 0.4189], ["N", 1.0, 0.3333, 0.4189], ["Ga", 0.1667, 0.6667, 0.382], ["Ga", 0.3333, 1.0, 0.382], ["Ga", 0.1667, 0.1667, 0.382], ["Ga", 0.3333, 0.5, 0.382], ["Ga", 0.5, 0.8333, 0.382], ["Ga", 0.5, 0.3333, 0.382], ["Ga", 0.6667, 0.6667, 0.382], ["Ga", 0.8333, 1.0, 0.382], ["Ga", 0.6667, 0.1667, 0.382], ["Ga", 0.8333, 0.5, 0.382], ["Ga", 0.0, 0.8333, 0.382], ["Ga", 1.0, 0.3333, 0.382], ["N", 0.0, 0.5, 0.37], ["N", 0.1667, 0.8333, 0.37], ["N", 0.0, 0.0, 0.37], ["N", 0.1667, 0.3333, 0.37], ["N", 0.3333, 0.6667, 0.37], ["N", 0.3333, 0.1667, 0.37], ["N", 0.5, 0.5, 0.37], ["N", 0.6667, 0.8333, 0.37], ["N", 0.5, 0.0, 0.37], ["N", 0.6667, 0.3333, 0.37], ["N", 0.8333, 0.6667, 0.37], ["N", 0.8333, 0.1667, 0.37], ["Ga", 0.0, 0.5, 0.3331], ["Ga", 0.1667, 0.8333, 0.3331], ["Ga", 0.0, 0.0, 0.3331], ["Ga", 0.1667, 0.3333, 0.3331], ["Ga", 0.3333, 0.6667, 0.3331], ["Ga", 0.3333, 0.1667, 0.3331], ["Ga", 0.5, 0.5, 0.3331], ["Ga", 0.6667, 0.8333, 0.3331], ["Ga", 0.5, 0.0, 0.3331], ["Ga", 0.6667, 0.3333, 0.3331], ["Ga", 0.8333, 0.6667, 0.3331], ["Ga", 0.8333, 0.1667, 0.3331], ["N", 0.1667, 0.6667, 0.321], ["N", 0.3333, 1.0, 0.321], ["N", 0.1667, 0.1667, 0.321], ["N", 0.3333, 0.5, 0.321], ["N", 0.5, 0.8333, 0.321], ["N", 0.5, 0.3333, 0.321], ["N", 0.6667, 0.6667, 0.321], ["N", 0.8333, 1.0, 0.321], ["N", 0.6667, 0.1667, 0.321], ["N", 0.8333, 0.5, 0.321], ["N", 0.0, 0.8333, 0.321], ["N", 1.0, 0.3333, 0.321], ["H", 0.3333, 1.0, 0.3018], ["H", 0.1667, 0.1667, 0.3018], ["H", 0.3333, 0.5, 0.3018], ["H", 0.5, 0.8333, 0.3018], ["H", 0.6667, 0.6667, 0.3018], ["H", 0.6667, 0.1667, 0.3018], ["H", 0.8333, 0.5, 0.3018], ["H", 0.0, 0.8333, 0.3018], ["H", 1.0, 0.3333, 0.3018], ["Ga", 0.0009, 0.5042, 0.9998], ["Ga", 0.1656, 0.8325, 0.9995], ["Ga", 0.9984, 0.0019, 0.0009], ["Ga", 0.1652, 0.3334, 0.0002], ["Ga", 0.3323, 0.6688, 0.9989], ["Ga", 0.3297, 0.1652, 0.0012], ["Ga", 0.5022, 0.5014, 0.0007], ["Ga", 0.669, 0.8326, 0.0006], ["Ga", 0.5006, 0.0034, 0.0002], ["Ga", 0.6695, 0.3342, 0.0004], ["Ga", 0.8337, 0.6652, 0.9994], ["Ga", 0.8311, 0.166, 0.0006], ["N", 0.1674, 0.6675, 0.0125], ["N", 0.3315, 0.9989, 0.0119], ["N", 0.1645, 0.1677, 0.0132], ["N", 0.3333, 0.5016, 0.0111], ["N", 0.501, 0.8345, 0.011], ["N", 0.4997, 0.332, 0.0115], ["N", 0.6688, 0.6673, 0.0128], ["N", 0.8322, 0.0004, 0.0129], ["N", 0.6667, 0.1676, 0.013], ["N", 0.8343, 0.5011, 0.0126], ["N", 0.9993, 0.8344, 0.0113], ["N", 0.9987, 0.3352, 0.0113], ["Ga", 0.1668, 0.6667, 0.0488], ["Ga", 0.3329, 0.9994, 0.0488], ["Ga", 0.1662, 0.1668, 0.0494], ["Ga", 0.3333, 0.5005, 0.0485], ["Ga", 0.5001, 0.8334, 0.0484], ["Ga", 0.5004, 0.3332, 0.0488], ["Ga", 0.6677, 0.667, 0.0491], ["Ga", 0.8333, 0.0001, 0.0492], ["Ga", 0.6668, 0.1669, 0.0492], ["Ga", 0.8338, 0.5004, 0.0489], ["Ga", 0.9999, 0.8332, 0.0485], ["Ga", 0.9997, 0.3338, 0.0486], ["N", 0.0, 0.5, 0.061], ["N", 0.1667, 0.8333, 0.061], ["N", 0.0, 0.0, 0.061], ["N", 0.1667, 0.3333, 0.061], ["N", 0.3333, 0.6667, 0.061], ["N", 0.3333, 0.1667, 0.061], ["N", 0.5, 0.5, 0.061], ["N", 0.6667, 0.8333, 0.061], ["N", 0.5, 0.0, 0.061], ["N", 0.6667, 0.3333, 0.061], ["N", 0.8333, 0.6667, 0.061], ["N", 0.8333, 0.1667, 0.061], ["Ga", 0.0, 0.5, 0.0979], ["Ga", 0.1667, 0.8333, 0.0979], ["Ga", 0.0, 0.0, 0.0979], ["Ga", 0.1667, 0.3333, 0.0979], ["Ga", 0.3333, 0.6667, 0.0979], ["Ga", 0.3333, 0.1667, 0.0979], ["Ga", 0.5, 0.5, 0.0979], ["Ga", 0.6667, 0.8333, 0.0979], ["Ga", 0.5, 0.0, 0.0979], ["Ga", 0.6667, 0.3333, 0.0979], ["Ga", 0.8333, 0.6667, 0.0979], ["Ga", 0.8333, 0.1667, 0.0979], ["N", 0.1667, 0.6667, 0.11], ["N", 0.3333, 1.0, 0.11], ["N", 0.1667, 0.1667, 0.11], ["N", 0.3333, 0.5, 0.11], ["N", 0.5, 0.8333, 0.11], ["N", 0.5, 0.3333, 0.11], ["N", 0.6667, 0.6667, 0.11], ["N", 0.8333, 1.0, 0.11], ["N", 0.6667, 0.1667, 0.11], ["N", 0.8333, 0.5, 0.11], ["N", 0.0, 0.8333, 0.11], ["N", 1.0, 0.3333, 0.11], ["Ga", 0.1667, 0.6667, 0.1469], ["Ga", 0.3333, 1.0, 0.1469], ["Ga", 0.1667, 0.1667, 0.1469], ["Ga", 0.3333, 0.5, 0.1469], ["Ga", 0.5, 0.8333, 0.1469], ["Ga", 0.5, 0.3333, 0.1469], ["Ga", 0.6667, 0.6667, 0.1469], ["Ga", 0.8333, 1.0, 0.1469], ["Ga", 0.6667, 0.1667, 0.1469], ["Ga", 0.8333, 0.5, 0.1469], ["Ga", 0.0, 0.8333, 0.1469], ["Ga", 1.0, 0.3333, 0.1469], ["N", 0.0, 0.5, 0.1589], ["N", 0.1667, 0.8333, 0.1589], ["N", 0.0, 0.0, 0.1589], ["N", 0.1667, 0.3333, 0.1589], ["N", 0.3333, 0.6667, 0.1589], ["N", 0.3333, 0.1667, 0.1589], ["N", 0.5, 0.5, 0.1589], ["N", 0.6667, 0.8333, 0.1589], ["N", 0.5, 0.0, 0.1589], ["N", 0.6667, 0.3333, 0.1589], ["N", 0.8333, 0.6667, 0.1589], ["N", 0.8333, 0.1667, 0.1589], ["Ga", 0.0, 0.5, 0.1958], ["Ga", 0.1667, 0.8333, 0.1958], ["Ga", 0.0, 0.0, 0.1958], ["Ga", 0.1667, 0.3333, 0.1958], ["Ga", 0.3333, 0.6667, 0.1958], ["Ga", 0.3333, 0.1667, 0.1958], ["Ga", 0.5, 0.5, 0.1958], ["Ga", 0.6667, 0.8333, 0.1958], ["Ga", 0.5, 0.0, 0.1958], ["Ga", 0.6667, 0.3333, 0.1958], ["Ga", 0.8333, 0.6667, 0.1958], ["Ga", 0.8333, 0.1667, 0.1958], ["N", 0.1667, 0.6667, 0.2079], ["N", 0.3333, 1.0, 0.2079], ["N", 0.1667, 0.1667, 0.2079], ["N", 0.3333, 0.5, 0.2079], ["N", 0.5, 0.8333, 0.2079], ["N", 0.5, 0.3333, 0.2079], ["N", 0.6667, 0.6667, 0.2079], ["N", 0.8333, 1.0, 0.2079], ["N", 0.6667, 0.1667, 0.2079], ["N", 0.8333, 0.5, 0.2079], ["N", 0.0, 0.8333, 0.2079], ["N", 1.0, 0.3333, 0.2079], ["H", 0.3333, 1.0, 0.2271], ["H", 0.1667, 0.1667, 0.2271], ["H", 0.3333, 0.5, 0.2271], ["H", 0.5, 0.8333, 0.2271], ["H", 0.6667, 0.6667, 0.2271], ["H", 0.6667, 0.1667, 0.2271], ["H", 0.8333, 0.5, 0.2271], ["H", 0.0, 0.8333, 0.2271], ["H", 1.0, 0.3333, 0.2271], ["O", 0.5333, 0.2795, 0.8174], ["Nb", 0.819, 0.9951, 0.9437], ["O", 0.8738, 0.0483, 0.8708], ["O", 0.7033, 0.8294, 0.6207], ["Ta", 0.3567, 0.5059, 0.9023], ["O", 0.0079, 0.532, 0.9648], ["O", 0.5363, 0.527, 0.9669], ["Nb", 0.2855, 0.1102, 0.5953], ["O", 0.6719, 0.8759, 0.5651], ["O", 0.3023, 0.6612, 0.5629], ["O", 0.4458, 0.9566, 0.561], ["O", 0.9201, 0.4245, 0.8066], ["Nb", 0.0889, 0.5303, 0.8205], ["O", 0.7146, 0.5315, 0.9243], ["O", 0.0863, 0.9886, 0.8728], ["O", 0.7466, 0.2484, 0.842], ["O", 0.0976, 0.5731, 0.86], ["Nb", 0.1867, 0.694, 0.9436], ["O", 0.7868, 0.8323, 0.9231], ["O", 0.5836, 0.664, 0.682], ["O", 0.0467, 0.3405, 0.8363], ["O", 0.7009, 0.8282, 0.9658], ["Nb", 0.711, 0.3746, 0.8205], ["Ta", 0.9195, 0.9251, 0.892], ["O", 0.4615, 0.7858, 0.7785], ["O", 0.6604, 0.4832, 0.6806], ["O", 0.8343, 0.7395, 0.6501], ["Nb", 0.6708, 0.5969, 0.7647], ["O", 0.9959, 0.4908, 0.5637], ["O", 0.1551, 0.6538, 0.6012], ["O", 0.6917, 0.3072, 0.5622], ["Nb", 0.1631, 0.1744, 0.9469], ["O", 0.5545, 0.5273, 0.6259], ["O", 0.5376, 0.2107, 0.9215], ["O", 0.2875, 0.8682, 0.8701], ["O", 0.8422, 0.7438, 0.7775], ["Ta", 0.3239, 0.8303, 0.5842], ["O", 0.3338, 0.7181, 0.829], ["O", 0.9897, 0.0244, 0.9659], ["O", 0.1468, 0.7998, 0.5644], ["O", 0.0164, 0.0619, 0.5583], ["Nb", 0.663, 0.6461, 0.9433], ["O", 0.2582, 0.8294, 0.9182], ["O", 0.2191, 0.5484, 0.9192], ["O", 0.653, 0.4675, 0.7396], ["O", 0.8131, 0.3249, 0.9276], ["O", 0.4545, 0.2702, 0.6053], ["Nb", 0.1981, 0.9341, 0.8942], ["Nb", 0.9688, 0.6495, 0.587], ["O", 0.7451, 0.5042, 0.7913], ["Nb", 0.6568, 0.6054, 0.6576], ["O", 0.0124, 0.8258, 0.9068], ["Nb", 0.9141, 0.9041, 0.6261], ["Nb", 0.8503, 0.4947, 0.9412], ["O", 0.0077, 0.5772, 0.9176], ["O", 0.1522, 0.3095, 0.9654], ["O", 0.2924, 0.324, 0.9232], ["O", 0.055, 0.695, 0.8134], ["Ta", 0.666, 0.9351, 0.5976], ["O", 0.706, 0.3359, 0.9662], ["Nb", 0.8824, 0.6858, 0.8104], ["Nb", 0.1662, 0.4996, 0.5866], ["O", 0.8513, 0.6564, 0.563], ["Nb", 0.8836, 0.2035, 0.8495], ["O", 0.5187, 0.0467, 0.9663], ["Nb", 0.8087, 0.2982, 0.5856], ["Nb", 0.6486, 0.1626, 0.9426], ["O", 0.6311, 0.6797, 0.7369], ["Nb", 0.5776, 0.5309, 0.7117], ["O", 0.6895, 0.1246, 0.6017], ["O", 0.3604, 0.1265, 0.8788], ["O", 0.8722, 0.1931, 0.5634], ["O", 0.8044, 0.1327, 0.9661], ["O", 0.5891, 0.7428, 0.8238], ["O", 0.4603, 0.4182, 0.888], ["O", 0.4034, 0.4159, 0.7131], ["O", 0.2168, 0.5296, 0.7978], ["O", 0.6902, 0.0321, 0.9256], ["O", 0.1584, 0.357, 0.5619], ["Nb", 0.4273, 0.6588, 0.7997], ["O", 0.4053, 0.6623, 0.8795], ["O", 0.4963, 0.4878, 0.5668], ["O", 0.2871, 0.1565, 0.9672], ["O", 0.4709, 0.8368, 0.6043], ["O", 0.8192, 0.0525, 0.8251], ["O", 0.7839, 0.5502, 0.8373], ["O", 0.9714, 0.768, 0.6105], ["O", 0.8231, 0.6389, 0.9648], ["Ta", 0.742, 0.8787, 0.8423], ["O", 0.012, 0.3363, 0.6013], ["O", 0.188, 0.4018, 0.8819], ["O", 0.8504, 0.4686, 0.6028], ["O", 0.3231, 0.5249, 0.6044], ["O", 0.3064, 0.1272, 0.5614], ["O", 0.3173, 0.683, 0.9644], ["O", 0.2392, 0.078, 0.92], ["O", 0.8745, 0.8331, 0.8262], ["O", 0.9134, 0.3094, 0.8831], ["O", 0.2358, 0.2686, 0.5991], ["Nb", 0.0378, 0.1726, 0.5849], ["O", 0.0861, 0.0256, 0.6021], ["O", 0.8782, 0.0497, 0.6046], ["Ta", 0.4037, 0.7999, 0.8597], ["Nb", 0.0697, 0.475, 0.8898], ["O", 0.3039, 0.9583, 0.6063], ["O", 0.5103, 0.5567, 0.7838], ["O", 0.983, 0.083, 0.9207], ["O", 0.5922, 0.9228, 0.857], ["Nb", 0.4074, 0.2457, 0.9044], ["O", 0.9911, 0.0144, 0.6507], ["Nb", 0.4338, 0.4344, 0.5994], ["O", 0.7709, 0.7911, 0.8723], ["O", 0.5119, 0.6254, 0.9235], ["O", 0.1606, 0.8126, 0.9651]]}, "structure_after_r2scan": {"lattice_angstrom": [[9.567, 5.524, 0.0], [-9.567, 5.524, 0.0], [0.0, 0.0, 53.05]], "sites_fractional": [["Ga", 0.0004, 0.4989, 0.5286], ["Ga", 0.1648, 0.831, 0.5297], ["Ga", 0.0026, 0.0045, 0.5261], ["Ga", 0.1675, 0.3361, 0.5272], ["Ga", 0.3322, 0.6668, 0.5283], ["Ga", 0.3325, 0.1639, 0.5275], ["Ga", 0.5013, 0.4999, 0.5309], ["Ga", 0.6686, 0.8384, 0.5311], ["Ga", 0.4969, 0.997, 0.5277], ["Ga", 0.67, 0.331, 0.5287], ["Ga", 0.8349, 0.666, 0.5289], ["Ga", 0.8385, 0.1679, 0.5289], ["N", 0.1656, 0.6663, 0.5163], ["N", 0.3299, 0.9967, 0.5161], ["N", 0.1718, 0.1721, 0.5155], ["N", 0.3382, 0.5023, 0.5171], ["N", 0.5014, 0.8314, 0.517], ["N", 0.5027, 0.3338, 0.5181], ["N", 0.6672, 0.669, 0.5189], ["N", 0.8319, 0.9995, 0.5165], ["N", 0.6671, 0.1624, 0.517], ["N", 0.8335, 0.4991, 0.5165], ["N", 0.0009, 0.8349, 0.5171], ["N", 0.0007, 0.3343, 0.5157], ["Ga", 0.1663, 0.6666, 0.4799], ["Ga", 0.3323, 0.9989, 0.4797], ["Ga", 0.1678, 0.168, 0.4792], ["Ga", 0.3345, 0.5006, 0.4801], ["Ga", 0.5006, 0.8328, 0.4802], ["Ga", 0.5007, 0.334, 0.4804], ["Ga", 0.6665, 0.6674, 0.481], ["Ga", 0.832, 0.9997, 0.4799], ["Ga", 0.667, 0.166, 0.4801], ["Ga", 0.8337, 0.4999, 0.4799], ["Ga", 0.0006, 0.8331, 0.48], ["Ga", 0.9998, 0.3336, 0.4795], ["N", 0.0, 0.5, 0.4679], ["N", 0.1667, 0.8333, 0.4679], ["N", 0.0, 0.0, 0.4679], ["N", 0.1667, 0.3333, 0.4679], ["N", 0.3333, 0.6667, 0.4679], ["N", 0.3333, 0.1667, 0.4679], ["N", 0.5, 0.5, 0.4679], ["N", 0.6667, 0.8333, 0.4679], ["N", 0.5, 0.0, 0.4679], ["N", 0.6667, 0.3333, 0.4679], ["N", 0.8333, 0.6667, 0.4679], ["N", 0.8333, 0.1667, 0.4679], ["Ga", 0.0, 0.5, 0.431], ["Ga", 0.1667, 0.8333, 0.431], ["Ga", 0.0, 0.0, 0.431], ["Ga", 0.1667, 0.3333, 0.431], ["Ga", 0.3333, 0.6667, 0.431], ["Ga", 0.3333, 0.1667, 0.431], ["Ga", 0.5, 0.5, 0.431], ["Ga", 0.6667, 0.8333, 0.431], ["Ga", 0.5, 0.0, 0.431], ["Ga", 0.6667, 0.3333, 0.431], ["Ga", 0.8333, 0.6667, 0.431], ["Ga", 0.8333, 0.1667, 0.431], ["N", 0.1667, 0.6667, 0.4189], ["N", 0.3333, 1.0, 0.4189], ["N", 0.1667, 0.1667, 0.4189], ["N", 0.3333, 0.5, 0.4189], ["N", 0.5, 0.8333, 0.4189], ["N", 0.5, 0.3333, 0.4189], ["N", 0.6667, 0.6667, 0.4189], ["N", 0.8333, 1.0, 0.4189], ["N", 0.6667, 0.1667, 0.4189], ["N", 0.8333, 0.5, 0.4189], ["N", 0.0, 0.8333, 0.4189], ["N", 1.0, 0.3333, 0.4189], ["Ga", 0.1667, 0.6667, 0.382], ["Ga", 0.3333, 1.0, 0.382], ["Ga", 0.1667, 0.1667, 0.382], ["Ga", 0.3333, 0.5, 0.382], ["Ga", 0.5, 0.8333, 0.382], ["Ga", 0.5, 0.3333, 0.382], ["Ga", 0.6667, 0.6667, 0.382], ["Ga", 0.8333, 1.0, 0.382], ["Ga", 0.6667, 0.1667, 0.382], ["Ga", 0.8333, 0.5, 0.382], ["Ga", 0.0, 0.8333, 0.382], ["Ga", 1.0, 0.3333, 0.382], ["N", 0.0, 0.5, 0.37], ["N", 0.1667, 0.8333, 0.37], ["N", 0.0, 0.0, 0.37], ["N", 0.1667, 0.3333, 0.37], ["N", 0.3333, 0.6667, 0.37], ["N", 0.3333, 0.1667, 0.37], ["N", 0.5, 0.5, 0.37], ["N", 0.6667, 0.8333, 0.37], ["N", 0.5, 0.0, 0.37], ["N", 0.6667, 0.3333, 0.37], ["N", 0.8333, 0.6667, 0.37], ["N", 0.8333, 0.1667, 0.37], ["Ga", 0.0, 0.5, 0.3331], ["Ga", 0.1667, 0.8333, 0.3331], ["Ga", 0.0, 0.0, 0.3331], ["Ga", 0.1667, 0.3333, 0.3331], ["Ga", 0.3333, 0.6667, 0.3331], ["Ga", 0.3333, 0.1667, 0.3331], ["Ga", 0.5, 0.5, 0.3331], ["Ga", 0.6667, 0.8333, 0.3331], ["Ga", 0.5, 0.0, 0.3331], ["Ga", 0.6667, 0.3333, 0.3331], ["Ga", 0.8333, 0.6667, 0.3331], ["Ga", 0.8333, 0.1667, 0.3331], ["N", 0.1667, 0.6667, 0.321], ["N", 0.3333, 1.0, 0.321], ["N", 0.1667, 0.1667, 0.321], ["N", 0.3333, 0.5, 0.321], ["N", 0.5, 0.8333, 0.321], ["N", 0.5, 0.3333, 0.321], ["N", 0.6667, 0.6667, 0.321], ["N", 0.8333, 1.0, 0.321], ["N", 0.6667, 0.1667, 0.321], ["N", 0.8333, 0.5, 0.321], ["N", 0.0, 0.8333, 0.321], ["N", 1.0, 0.3333, 0.321], ["H", 0.3333, 1.0, 0.3018], ["H", 0.1667, 0.1667, 0.3018], ["H", 0.3333, 0.5, 0.3018], ["H", 0.5, 0.8333, 0.3018], ["H", 0.6667, 0.6667, 0.3018], ["H", 0.6667, 0.1667, 0.3018], ["H", 0.8333, 0.5, 0.3018], ["H", 0.0, 0.8333, 0.3018], ["H", 1.0, 0.3333, 0.3018], ["Ga", 0.0002, 0.504, 0.9997], ["Ga", 0.165, 0.8317, 0.9994], ["Ga", 0.9976, 0.0013, 0.0008], ["Ga", 0.1647, 0.3328, 1.0], ["Ga", 0.3317, 0.6683, 0.9988], ["Ga", 0.3288, 0.1644, 0.001], ["Ga", 0.5015, 0.5012, 0.0006], ["Ga", 0.6682, 0.8319, 0.0006], ["Ga", 0.5002, 0.0034, 0.0002], ["Ga", 0.6689, 0.3336, 0.0003], ["Ga", 0.8326, 0.6646, 0.9991], ["Ga", 0.8304, 0.1652, 0.0005], ["N", 0.1668, 0.6669, 0.0125], ["N", 0.331, 0.9985, 0.0119], ["N", 0.1638, 0.1672, 0.0131], ["N", 0.3327, 0.5011, 0.0111], ["N", 0.5006, 0.8342, 0.0109], ["N", 0.4991, 0.3316, 0.0114], ["N", 0.6686, 0.6669, 0.0127], ["N", 0.8315, 0.9998, 0.0129], ["N", 0.6666, 0.1675, 0.013], ["N", 0.8337, 0.5009, 0.0125], ["N", 0.9986, 0.8336, 0.0112], ["N", 0.9982, 0.3348, 0.0112], ["Ga", 0.1667, 0.6667, 0.0488], ["Ga", 0.3328, 0.9993, 0.0487], ["Ga", 0.1661, 0.1668, 0.0493], ["Ga", 0.3331, 0.5005, 0.0484], ["Ga", 0.5, 0.8334, 0.0483], ["Ga", 0.5002, 0.3331, 0.0486], ["Ga", 0.6677, 0.667, 0.049], ["Ga", 0.8331, 1.0, 0.0492], ["Ga", 0.6668, 0.1669, 0.0491], ["Ga", 0.8337, 0.5005, 0.0488], ["Ga", 0.9997, 0.833, 0.0484], ["Ga", 0.9997, 0.3338, 0.0484], ["N", 0.0, 0.5, 0.061], ["N", 0.1667, 0.8333, 0.061], ["N", 0.0, 0.0, 0.061], ["N", 0.1667, 0.3333, 0.061], ["N", 0.3333, 0.6667, 0.061], ["N", 0.3333, 0.1667, 0.061], ["N", 0.5, 0.5, 0.061], ["N", 0.6667, 0.8333, 0.061], ["N", 0.5, 0.0, 0.061], ["N", 0.6667, 0.3333, 0.061], ["N", 0.8333, 0.6667, 0.061], ["N", 0.8333, 0.1667, 0.061], ["Ga", 0.0, 0.5, 0.0979], ["Ga", 0.1667, 0.8333, 0.0979], ["Ga", 0.0, 0.0, 0.0979], ["Ga", 0.1667, 0.3333, 0.0979], ["Ga", 0.3333, 0.6667, 0.0979], ["Ga", 0.3333, 0.1667, 0.0979], ["Ga", 0.5, 0.5, 0.0979], ["Ga", 0.6667, 0.8333, 0.0979], ["Ga", 0.5, 0.0, 0.0979], ["Ga", 0.6667, 0.3333, 0.0979], ["Ga", 0.8333, 0.6667, 0.0979], ["Ga", 0.8333, 0.1667, 0.0979], ["N", 0.1667, 0.6667, 0.11], ["N", 0.3333, 1.0, 0.11], ["N", 0.1667, 0.1667, 0.11], ["N", 0.3333, 0.5, 0.11], ["N", 0.5, 0.8333, 0.11], ["N", 0.5, 0.3333, 0.11], ["N", 0.6667, 0.6667, 0.11], ["N", 0.8333, 1.0, 0.11], ["N", 0.6667, 0.1667, 0.11], ["N", 0.8333, 0.5, 0.11], ["N", 0.0, 0.8333, 0.11], ["N", 1.0, 0.3333, 0.11], ["Ga", 0.1667, 0.6667, 0.1469], ["Ga", 0.3333, 1.0, 0.1469], ["Ga", 0.1667, 0.1667, 0.1469], ["Ga", 0.3333, 0.5, 0.1469], ["Ga", 0.5, 0.8333, 0.1469], ["Ga", 0.5, 0.3333, 0.1469], ["Ga", 0.6667, 0.6667, 0.1469], ["Ga", 0.8333, 1.0, 0.1469], ["Ga", 0.6667, 0.1667, 0.1469], ["Ga", 0.8333, 0.5, 0.1469], ["Ga", 0.0, 0.8333, 0.1469], ["Ga", 1.0, 0.3333, 0.1469], ["N", 0.0, 0.5, 0.1589], ["N", 0.1667, 0.8333, 0.1589], ["N", 0.0, 0.0, 0.1589], ["N", 0.1667, 0.3333, 0.1589], ["N", 0.3333, 0.6667, 0.1589], ["N", 0.3333, 0.1667, 0.1589], ["N", 0.5, 0.5, 0.1589], ["N", 0.6667, 0.8333, 0.1589], ["N", 0.5, 0.0, 0.1589], ["N", 0.6667, 0.3333, 0.1589], ["N", 0.8333, 0.6667, 0.1589], ["N", 0.8333, 0.1667, 0.1589], ["Ga", 0.0, 0.5, 0.1958], ["Ga", 0.1667, 0.8333, 0.1958], ["Ga", 0.0, 0.0, 0.1958], ["Ga", 0.1667, 0.3333, 0.1958], ["Ga", 0.3333, 0.6667, 0.1958], ["Ga", 0.3333, 0.1667, 0.1958], ["Ga", 0.5, 0.5, 0.1958], ["Ga", 0.6667, 0.8333, 0.1958], ["Ga", 0.5, 0.0, 0.1958], ["Ga", 0.6667, 0.3333, 0.1958], ["Ga", 0.8333, 0.6667, 0.1958], ["Ga", 0.8333, 0.1667, 0.1958], ["N", 0.1667, 0.6667, 0.2079], ["N", 0.3333, 1.0, 0.2079], ["N", 0.1667, 0.1667, 0.2079], ["N", 0.3333, 0.5, 0.2079], ["N", 0.5, 0.8333, 0.2079], ["N", 0.5, 0.3333, 0.2079], ["N", 0.6667, 0.6667, 0.2079], ["N", 0.8333, 1.0, 0.2079], ["N", 0.6667, 0.1667, 0.2079], ["N", 0.8333, 0.5, 0.2079], ["N", 0.0, 0.8333, 0.2079], ["N", 1.0, 0.3333, 0.2079], ["H", 0.3333, 1.0, 0.2271], ["H", 0.1667, 0.1667, 0.2271], ["H", 0.3333, 0.5, 0.2271], ["H", 0.5, 0.8333, 0.2271], ["H", 0.6667, 0.6667, 0.2271], ["H", 0.6667, 0.1667, 0.2271], ["H", 0.8333, 0.5, 0.2271], ["H", 0.0, 0.8333, 0.2271], ["H", 1.0, 0.3333, 0.2271], ["O", 0.5269, 0.2747, 0.8153], ["Nb", 0.8151, 0.9918, 0.9439], ["O", 0.8683, 0.0455, 0.8709], ["O", 0.7119, 0.8393, 0.6232], ["Ta", 0.3467, 0.4996, 0.9024], ["O", 0.005, 0.5299, 0.9648], ["O", 0.5337, 0.526, 0.9668], ["Nb", 0.2958, 0.1177, 0.5959], ["O", 0.6779, 0.8754, 0.566], ["O", 0.3078, 0.6638, 0.563], ["O", 0.4521, 0.9596, 0.5612], ["O", 0.9155, 0.4221, 0.805], ["Nb", 0.0811, 0.5278, 0.8198], ["O", 0.7074, 0.5247, 0.9243], ["O", 0.0807, 0.9821, 0.8725], ["O", 0.7408, 0.2479, 0.8401], ["O", 0.0912, 0.5685, 0.8596], ["Nb", 0.1832, 0.689, 0.9437], ["O", 0.7815, 0.8285, 0.9229], ["O", 0.5966, 0.7025, 0.6805], ["O", 0.0365, 0.3356, 0.8356], ["O", 0.6975, 0.8257, 0.9658], ["Nb", 0.704, 0.3713, 0.8181], ["Ta", 0.9149, 0.9227, 0.8917], ["O", 0.4538, 0.7875, 0.7788], ["O", 0.6506, 0.5045, 0.6783], ["O", 0.8518, 0.7578, 0.6516], ["Nb", 0.6659, 0.6019, 0.7636], ["O", 0.0011, 0.4932, 0.5636], ["O", 0.1605, 0.6576, 0.6012], ["O", 0.6972, 0.3102, 0.5625], ["Nb", 0.1599, 0.1697, 0.9469], ["O", 0.5617, 0.5448, 0.6248], ["O", 0.5345, 0.2077, 0.9218], ["O", 0.2815, 0.8638, 0.8703], ["O", 0.8358, 0.7472, 0.777], ["Ta", 0.331, 0.8342, 0.5846], ["O", 0.3254, 0.7138, 0.8287], ["O", 0.987, 0.0205, 0.9659], ["O", 0.1527, 0.8033, 0.5646], ["O", 0.0222, 0.0613, 0.5588], ["Nb", 0.6579, 0.643, 0.9427], ["O", 0.2521, 0.8248, 0.9183], ["O", 0.2112, 0.5429, 0.9196], ["O", 0.6398, 0.4768, 0.7366], ["O", 0.813, 0.321, 0.9281], ["O", 0.462, 0.2797, 0.6062], ["Nb", 0.193, 0.9308, 0.8946], ["Nb", 0.9747, 0.6537, 0.5871], ["O", 0.7405, 0.5043, 0.789], ["Nb", 0.6635, 0.6368, 0.6565], ["O", 0.0084, 0.8256, 0.9076], ["Nb", 0.9271, 0.9159, 0.6275], ["Nb", 0.845, 0.4913, 0.9413], ["O", 0.0007, 0.5735, 0.9176], ["O", 0.1503, 0.3059, 0.9654], ["O", 0.2888, 0.3205, 0.9233], ["O", 0.0467, 0.6917, 0.8131], ["Ta", 0.6733, 0.9383, 0.5984], ["O", 0.7029, 0.3345, 0.9661], ["Nb", 0.8746, 0.683, 0.8095], ["Nb", 0.1702, 0.5022, 0.5865], ["O", 0.8561, 0.6573, 0.563], ["Nb", 0.8744, 0.2002, 0.8491], ["O", 0.5179, 0.045, 0.9664], ["Nb", 0.8149, 0.3009, 0.5858], ["Nb", 0.646, 0.1598, 0.9424], ["O", 0.6339, 0.6987, 0.7368], ["Nb", 0.5748, 0.5578, 0.7104], ["O", 0.6967, 0.1273, 0.6021], ["O", 0.3573, 0.123, 0.8789], ["O", 0.876, 0.1951, 0.5633], ["O", 0.8043, 0.1307, 0.9662], ["O", 0.5795, 0.7389, 0.8241], ["O", 0.4506, 0.4136, 0.8875], ["O", 0.3983, 0.4559, 0.7108], ["O", 0.2106, 0.5273, 0.7974], ["O", 0.6858, 0.0271, 0.9257], ["O", 0.1641, 0.3587, 0.5618], ["Nb", 0.4195, 0.6579, 0.7994], ["O", 0.3941, 0.6542, 0.8793], ["O", 0.4992, 0.4926, 0.5663], ["O", 0.2836, 0.1517, 0.9673], ["O", 0.477, 0.8385, 0.6046], ["O", 0.8099, 0.0472, 0.8251], ["O", 0.772, 0.545, 0.8356], ["O", 0.975, 0.7715, 0.6102], ["O", 0.8205, 0.6377, 0.9645], ["Ta", 0.7334, 0.874, 0.8426], ["O", 0.0168, 0.3369, 0.6011], ["O", 0.1757, 0.3935, 0.8825], ["O", 0.8595, 0.4713, 0.603], ["O", 0.3242, 0.527, 0.6046], ["O", 0.3156, 0.1343, 0.562], ["O", 0.3148, 0.6795, 0.9644], ["O", 0.2367, 0.0763, 0.92], ["O", 0.8637, 0.8263, 0.826], ["O", 0.9016, 0.3072, 0.8824], ["O", 0.2425, 0.2741, 0.5992], ["Nb", 0.0462, 0.175, 0.5851], ["O", 0.0975, 0.0322, 0.6029], ["O", 0.8863, 0.0519, 0.6045], ["Ta", 0.395, 0.7934, 0.8596], ["Nb", 0.0599, 0.4706, 0.8896], ["O", 0.3132, 0.964, 0.6062], ["O", 0.5077, 0.5612, 0.7829], ["O", 0.9784, 0.0784, 0.9208], ["O", 0.5844, 0.9172, 0.8578], ["Nb", 0.4048, 0.2442, 0.9042], ["O", 0.0098, 0.0348, 0.6506], ["Nb", 0.441, 0.4423, 0.5993], ["O", 0.766, 0.7866, 0.8723], ["O", 0.5058, 0.6199, 0.9233], ["O", 0.1587, 0.8095, 0.9652]]}, "definitions": "The barrier for holes is the channel's valence edge less the insulator's, and that for electrons is the insulator's conduction edge less the channel's. By our own rule, the glass's valence edge passes over one filled level for every 20 anions, which in oxides usually puts it 0.2 to 0.7 eV under the highest, and with nitrogen can put it further. Its conduction edge passes over up to as many empty levels that are spread over fewer than ten atoms.", "run_times": ["r²SCAN and HSE06 on the channel's crystal (4 atoms): 11 s on 16 vCPUs (Intel Xeon).", "melt, quench and vibrations of the glass with PET-MAD, 6 runs (105 atoms): 850 to 2,890 s each on 4 vCPUs (AMD EPYC, Intel Xeon).", "r²SCAN relaxation of the glass in the DFT code, 6 runs (105 atoms): 214 to 764 s each on 16 vCPUs (AMD EPYC, Intel Xeon).", "levels of the glass in the DFT code, once with HSE06 and twice with dielectric-dependent PBE0, 6 runs (105 atoms): 308 to 757 s each on 16 vCPUs (AMD EPYC, Intel Xeon).", "melt and quench of the insulator on the channel with PET-MAD, 10 runs (282 atoms): 651 to 2,253 s each on 16 vCPUs (AMD EPYC, Intel Xeon).", "r²SCAN relaxation of the stack in the DFT code, 10 runs (372 atoms): 413 to 1,036 s each on 16 vCPUs (AMD EPYC, Intel Xeon)."]}